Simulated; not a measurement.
{"material": "CuAu(101) on B-ended W₂B(001) (CuAl₂ structure)", "family": "metal films on borides", "design": {"metal": "CuAu(101)", "substrate": "W2B(001):B"}, "interface": "CuAu(101) on B-ended W₂B(001) (CuAl₂ structure)", "metal_structure": "L1₀", "model": "A clean film on a clean face, at 0 K. It is strained to a common cell with at least six of its atoms to a layer, and never to a smaller one or a multiple of that, even where the two lattices match, so it usually meets the face at many different sites. The work of adhesion is the work to part them, or twice the metal's surface energy if that is less. The contact angle follows from it by the Young–Dupré equation.", "method": "r²SCAN+rVV10 with PAW at 450 eV, in the DFT code. The learned potential PET-MAD searched for the face's reconstruction and the film's placing, and DFT relaxed the lowest that it found, with the ceramic's lower half held and the film's outer layers rigid. There is no dipole correction. Each material's crystal and surface energy, and an insulator's band edges, were calculated once beforehand, and aren't among this design's timed runs.", "check_against_measurements": {"summary": "The work of adhesion was compared with published wetting, mostly read at second hand (Samsonov 1973, Passerone 2006 and 2007, and others). Nearly all is of liquid drops, whose works were divided by 0.78, the median ratio of the liquids' measured tensions to the calculated surface energies. On 18 pairs, changes were 1.21 J/m² off, against 1.36 for predicting none. All 18 were calculated to wet fully, though 13 were measured at over 90°, perhaps on oxidised faces. Each value is then twice the metal's surface energy, whatever the substrate. With one disputed pair, Cu on TiB₂, the method is no better than predicting no change. The height is unchecked. Those pairs are all on TiB₂, ZrB₂ and HfB₂, so the other borides are unchecked, as are films of Sb, Bi and compounds.", "properties": {"work of adhesion": {"bar": "missed, with an error in a change of 1.21 J/m² where at most 0.45 was allowed, and 55% of signs right where 80% were needed", "least_change_taken_as_resolved": "1.3 J/m²"}}}, "warnings": ["This face's ending names its highest atoms, or an ionic crystal's highest cation, which needn't make up its whole outer plane.", "The film is perfectly ordered, and none of its elements is let gather at a face. Its contact angle is only formal."], "work_of_adhesion_J_per_m2": 2.81, "work_to_part_J_per_m2": 3.06, "work_to_part_before_sides_relax_J_per_m2": 3.34, "work_to_part_by_PET_MAD_J_per_m2": 2.47, "given_back_as_sides_relax_J_per_m2": {"film": 0.2, "ceramic": 0.08}, "contact_angle_degrees": 0, "metal_surface_energy_J_per_m2": 1.41, "ceramic_surface_energy_mean_of_both_faces_J_per_m2": 3.58, "first_layer_above_highest_ceramic_atom_angstrom": 1.63, "first_layer_to_nearest_ceramic_atom": {"Au–W": {"least_angstrom": 2.83, "mean_angstrom": 2.9, "film_atoms": 7, "film_atoms_near_the_least": 7, "near_means_within_angstrom": 0.35}, "Au–B": {"least_angstrom": 2.14, "mean_angstrom": 2.4, "film_atoms": 7, "film_atoms_near_the_least": 5, "near_means_within_angstrom": 0.35}, "Cu–W": {"least_angstrom": 2.67, "mean_angstrom": 2.73, "film_atoms": 7, "film_atoms_near_the_least": 7, "near_means_within_angstrom": 0.35}, "Cu–B": {"least_angstrom": 1.98, "mean_angstrom": 2.19, "film_atoms": 7, "film_atoms_near_the_least": 6, "near_means_within_angstrom": 0.35}}, "in_the_top_angstrom_of_a_cell_of_the_bare_face": "2 B and 4 W", "area_angstrom2": 92.4, "film_principal_strains": [0.0369, -0.0133], "angle_as_laid_between_film_shortest_in_plane_bond_and_face_shortest_repeat_degrees": 0.0, "k_mesh": [5, 2, 1], "crystals": ["W₂B is indexed in I4/mcm, with a = 5.551 Å, c = 4.748 Å, as DFT relaxed it. It started from the Crystallography Open Database's entry 1511333, which PET-MAD relaxed first.", "CuAu is indexed in P4/mmm, with a = 2.845 Å, c = 3.533 Å, as DFT relaxed it. It started from the Crystallography Open Database's entry 9004223, which PET-MAD relaxed first."], "structure_relaxed_by_PET_MAD": {"cell_angstrom": [[5.551, 0.0, 0.0], [0.0, 16.652, 0.0], [0.0, 0.0, 27.237]], "elements": ["W", "W", "W", "W", "W", "W", "W", "W", "W", "W", "W", "W", "B", "B", "B", "B", "B", "B", "W", "W", "W", "W", "W", "W", "W", "W", "W", "W", "W", "W", "B", "B", "B", "B", "B", "B", "W", "W", "W", "W", "W", "W", "W", "W", "W", "W", "W", "W", "B", "B", "B", "B", "B", "B", "W", "W", "W", "W", "W", "W", "W", "W", "W", "W", "W", "W", "B", "B", "B", "B", "B", "B", "Cu", "Cu", "Cu", "Cu", "Cu", "Cu", "Cu", "Au", "Au", "Au", "Au", "Au", "Au", "Au", "Cu", "Cu", "Cu", "Cu", "Cu", "Cu", "Cu", "Au", "Au", "Au", "Au", "Au", "Au", "Au", "Cu", "Cu", "Cu", "Cu", "Cu", "Cu", "Cu", "Au", "Au", "Au", "Au", "Au", "Au", "Au", "Cu", "Cu", "Cu", "Cu", "Cu", "Cu", "Cu", "Au", "Au", "Au", "Au", "Au", "Au", "Au"], "positions_angstrom": [[4.522, 1.905, 5.502], [4.522, 7.456, 5.502], [4.522, 13.006, 5.502], [1.036, 3.651, 5.5], [1.036, 9.202, 5.5], [1.036, 14.753, 5.5], [1.902, 1.037, 5.5], [1.902, 6.588, 5.5], [1.902, 12.139, 5.5], [3.643, 4.522, 5.502], [3.643, 10.073, 5.502], [3.643, 15.624, 5.502], [2.777, 2.777, 6.728], [2.777, 8.328, 6.728], [2.777, 13.878, 6.728], [0.0, 0.002, 6.361], [0.0, 5.552, 6.361], [0.0, 11.103, 6.361], [1.798, 4.615, 7.799], [1.798, 10.165, 7.799], [1.798, 15.716, 7.799], [3.756, 0.938, 7.797], [3.756, 6.488, 7.797], [3.756, 12.039, 7.797], [4.614, 3.754, 7.798], [4.614, 9.304, 7.798], [4.614, 14.855, 7.798], [0.937, 1.797, 7.798], [0.937, 7.348, 7.798], [0.937, 12.899, 7.798], [0.0, 0.0, 9.002], [0.0, 5.551, 9.002], [0.0, 11.102, 9.002], [2.775, 2.775, 9.002], [2.775, 8.326, 9.002], [2.775, 13.877, 9.002], [4.594, 1.84, 10.196], [4.603, 7.384, 10.211], [4.616, 12.941, 10.208], [0.936, 3.71, 10.195], [0.943, 9.273, 10.224], [0.956, 14.818, 10.197], [1.836, 0.946, 10.194], [1.834, 6.49, 10.199], [1.84, 12.05, 10.212], [3.711, 4.604, 10.206], [3.721, 10.162, 10.218], [3.719, 15.717, 10.196], [2.765, 2.762, 11.396], [2.775, 8.319, 11.406], [2.789, 13.904, 11.399], [0.001, 0.012, 11.366], [-0.018, 5.53, 11.401], [0.012, 11.112, 11.429], [1.846, 4.612, 12.524], [1.822, 10.152, 12.61], [1.846, 15.75, 12.558], [3.702, 0.928, 12.563], [3.709, 6.48, 12.59], [3.703, 12.057, 12.534], [4.584, 3.698, 12.57], [4.586, 9.271, 12.595], [4.681, 14.808, 12.515], [0.896, 1.863, 12.526], [0.906, 7.366, 12.537], [0.994, 12.945, 12.602], [-0.003, 0.016, 13.376], [0.011, 5.5, 13.38], [-0.031, 11.139, 13.389], [2.718, 2.751, 13.378], [2.734, 8.299, 13.252], [2.851, 13.948, 13.323], [3.365, 8.306, 15.129], [4.774, 22.854, 15.156], [6.711, 11.09, 15.067], [3.509, 15.708, 14.724], [4.977, 13.125, 14.734], [2.106, 17.81, 14.787], [6.216, 20.386, 14.752], [3.839, 10.782, 15.101], [6.029, 8.633, 15.044], [2.366, 13.275, 15.327], [4.931, 18.096, 15.114], [6.164, 15.416, 15.184], [3.386, 20.432, 15.231], [1.917, 22.776, 15.026], [4.711, 9.485, 17.284], [6.25, 23.797, 17.276], [3.087, 11.902, 17.391], [5.457, 16.708, 17.361], [7.022, 14.35, 17.442], [3.905, 19.012, 17.375], [2.252, 21.43, 17.353], [1.923, 9.535, 17.264], [3.454, 23.738, 17.359], [5.78, 11.931, 17.295], [2.677, 16.672, 17.133], [4.256, 14.322, 17.209], [6.683, 19.039, 17.175], [5.082, 21.368, 17.294], [2.253, 8.05, 19.521], [3.839, 22.323, 19.521], [6.218, 10.429, 19.521], [3.046, 15.186, 19.521], [4.632, 12.808, 19.521], [7.011, 17.565, 19.521], [5.425, 19.944, 19.521], [3.443, 10.429, 19.521], [5.029, 8.05, 19.521], [1.857, 12.808, 19.521], [4.236, 17.566, 19.521], [5.822, 15.186, 19.521], [2.65, 19.944, 19.521], [6.615, 22.323, 19.521], [3.813, 8.986, 21.737], [5.399, 23.259, 21.737], [2.227, 11.365, 21.737], [4.606, 16.122, 21.737], [6.192, 13.744, 21.737], [3.02, 18.501, 21.737], [6.985, 20.88, 21.737], [6.589, 8.986, 21.737], [2.624, 23.259, 21.737], [5.003, 11.365, 21.737], [1.831, 16.122, 21.737], [3.417, 13.744, 21.737], [5.796, 18.501, 21.737], [4.21, 20.88, 21.737]]}, "structure_relaxed_by_DFT": {"cell_angstrom": [[5.551, 0.0, 0.0], [0.0, 16.652, 0.0], [0.0, 0.0, 27.237]], "elements": ["W", "W", "W", "W", "W", "W", "W", "W", "W", "W", "W", "W", "B", "B", "B", "B", "B", "B", "W", "W", "W", "W", "W", "W", "W", "W", "W", "W", "W", "W", "B", "B", "B", "B", "B", "B", "W", "W", "W", "W", "W", "W", "W", "W", "W", "W", "W", "W", "B", "B", "B", "B", "B", "B", "W", "W", "W", "W", "W", "W", "W", "W", "W", "W", "W", "W", "B", "B", "B", "B", "B", "B", "Cu", "Cu", "Cu", "Cu", "Cu", "Cu", "Cu", "Au", "Au", "Au", "Au", "Au", "Au", "Au", "Cu", "Cu", "Cu", "Cu", "Cu", "Cu", "Cu", "Au", "Au", "Au", "Au", "Au", "Au", "Au", "Cu", "Cu", "Cu", "Cu", "Cu", "Cu", "Cu", "Au", "Au", "Au", "Au", "Au", "Au", "Au", "Cu", "Cu", "Cu", "Cu", "Cu", "Cu", "Cu", "Au", "Au", "Au", "Au", "Au", "Au", "Au"], "positions_angstrom": [[4.522, 1.905, 5.502], [4.522, 7.456, 5.502], [4.522, 13.006, 5.502], [1.036, 3.651, 5.5], [1.036, 9.202, 5.5], [1.036, 14.753, 5.5], [1.902, 1.037, 5.5], [1.902, 6.588, 5.5], [1.902, 12.139, 5.5], [3.643, 4.522, 5.502], [3.643, 10.073, 5.502], [3.643, 15.624, 5.502], [2.777, 2.777, 6.728], [2.777, 8.328, 6.728], [2.777, 13.878, 6.728], [0.0, 0.002, 6.361], [0.0, 5.552, 6.361], [0.0, 11.103, 6.361], [1.798, 4.615, 7.799], [1.798, 10.165, 7.799], [1.798, 15.716, 7.799], [3.756, 0.938, 7.797], [3.756, 6.488, 7.797], [3.756, 12.039, 7.797], [4.614, 3.754, 7.798], [4.614, 9.304, 7.798], [4.614, 14.855, 7.798], [0.937, 1.797, 7.798], [0.937, 7.348, 7.798], [0.937, 12.899, 7.798], [0.0, 0.0, 9.002], [0.0, 5.551, 9.002], [0.0, 11.102, 9.002], [2.775, 2.775, 9.002], [2.775, 8.326, 9.002], [2.775, 13.877, 9.002], [4.587, 1.834, 10.182], [4.597, 7.37, 10.198], [4.609, 12.932, 10.19], [0.946, 3.714, 10.178], [0.946, 9.282, 10.207], [0.965, 14.821, 10.186], [1.825, 0.945, 10.182], [1.82, 6.494, 10.181], [1.829, 12.056, 10.208], [3.717, 4.598, 10.19], [3.727, 10.151, 10.2], [3.727, 15.709, 10.176], [2.757, 2.759, 11.386], [2.772, 8.312, 11.374], [2.798, 13.906, 11.388], [-0.001, 0.012, 11.35], [-0.014, 5.523, 11.382], [-0.003, 11.112, 11.42], [1.846, 4.596, 12.52], [1.811, 10.141, 12.568], [1.84, 15.735, 12.532], [3.711, 0.943, 12.543], [3.721, 6.487, 12.577], [3.703, 12.07, 12.536], [4.57, 3.709, 12.542], [4.569, 9.27, 12.584], [4.683, 14.813, 12.502], [0.9, 1.85, 12.512], [0.901, 7.358, 12.518], [1.006, 12.932, 12.583], [-0.004, 0.015, 13.361], [0.015, 5.497, 13.362], [-0.033, 11.136, 13.375], [2.717, 2.74, 13.36], [2.718, 8.299, 13.233], [2.856, 13.96, 13.312], [3.443, 8.307, 15.079], [4.785, 22.863, 15.119], [6.762, 11.06, 15.009], [3.493, 15.684, 14.73], [5.016, 13.143, 14.773], [2.163, 17.868, 14.804], [6.138, 20.478, 14.802], [3.891, 10.78, 15.096], [6.082, 8.629, 15.017], [2.353, 13.253, 15.274], [4.959, 18.094, 15.082], [6.211, 15.456, 15.153], [3.369, 20.433, 15.181], [1.943, 22.815, 15.002], [4.78, 9.489, 17.233], [6.279, 23.813, 17.221], [3.169, 11.938, 17.34], [5.518, 16.734, 17.322], [7.09, 14.367, 17.387], [3.953, 19.027, 17.314], [2.271, 21.448, 17.286], [1.98, 9.566, 17.191], [3.469, 23.749, 17.298], [5.838, 11.95, 17.22], [2.719, 16.682, 17.095], [4.304, 14.344, 17.106], [6.733, 19.06, 17.086], [5.095, 21.379, 17.225], [2.239, 8.033, 19.42], [3.825, 22.306, 19.42], [6.204, 10.412, 19.42], [3.032, 15.17, 19.42], [4.618, 12.791, 19.42], [6.997, 17.548, 19.42], [5.411, 19.927, 19.42], [3.428, 10.412, 19.42], [5.014, 8.033, 19.42], [1.842, 12.791, 19.42], [4.221, 17.548, 19.42], [5.807, 15.17, 19.42], [2.635, 19.927, 19.42], [6.6, 22.306, 19.42], [3.799, 8.969, 21.636], [5.385, 23.242, 21.636], [2.213, 11.348, 21.636], [4.592, 16.105, 21.636], [6.178, 13.726, 21.636], [3.006, 18.484, 21.636], [6.971, 20.863, 21.636], [6.574, 8.969, 21.636], [2.609, 23.242, 21.636], [4.988, 11.348, 21.636], [1.816, 16.106, 21.636], [3.402, 13.727, 21.636], [5.781, 18.484, 21.636], [4.195, 20.863, 21.636]]}, "work_of_adhesion_is_capped": "The calculated work to part is larger than the metal's own work of cohesion, so the work of adhesion is the latter. The work to part is the interface's, and a margin of under about 0.1 J/m² doesn't settle which would break first.", "run_times": ["search of a film's placings with PET-MAD (128 atoms): 94 s on 16 vCPUs (AMD EPYC).", "r²SCAN+rVV10 relaxation of a slab, 5 runs (56 to 128 atoms): 97 to 566 s each on 16 vCPUs (Intel Xeon)."]}